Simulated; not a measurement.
{"material": "amorphous As₄₉Se₅₁", "nominal_atomic_percent": {"As": 49.0, "Se": 51.0}, "how_its_cells_were_made": "A learned potential (a NEP) cooled 6 melts of about 100 atoms (starting temperature 1200 K) at 0.7 K/ps, under 0.3 GPa, and another, PET-MAD, annealed them. VASP, in r²SCAN+rVV10 without spin, then relaxed each glass's atoms and volume at 0 K. The melts were cooled under a load, which was chosen to bring six trial glasses near their measured densities. So fast a quench leaves more disorder than a real glass has, and the composition may really crystallise or unmix.", "cells": 6, "density": {"method": "The volume that VASP's r²SCAN+rVV10 gave after the learned potential's quench.", "known_error": "It was about 4% under the measured density in 32 chalcogenide glasses and films.", "g_per_cm3": 4.47}, "thermal_conductivity": {"method": "Calculated by the harmonic theory of Allen and Feldman, in r²SCAN+rVV10 without spin, by our plane-wave PAW DFT code. That relaxed each cell's atoms again at its volume, to 0.003 eV/Å, and found its force constants by perturbation theory, at 300 eV and Γ. They were interpolated to 4×4×4 wavevectors, with the long-ranged forces of the Born charges. A mode's diffusivity sums its couplings to the others by the heat flux, and we gave that sum's delta function a Gaussian's standard deviation of 0.38 to 0.42 meV, which is four spacings of the lower half of the modes. The modes have Bose–Einstein statistics, and the structure is frozen at every temperature. Anharmonicity, the long free paths of sound waves, any electrons' heat and a film's interfaces are left out.", "known_error": "It usually reads low, and it failed its check on changes. For about 35 chalcogenide glasses and films at room temperature, it gave a median of about 0.75 of the measured value, and 0.6 to 1.15 for eight in ten. Most bulk selenides read about 0.7, as did Ge₂Sb₂Te₅, the best-measured film, while one laboratory's films and two Te-rich glasses mostly read high. It followed the changes among bulk Ge–Ga–Se glasses, but among like tellurides it did worse than assuming none. Other temperatures are unchecked, and many such glasses soften or crystallise below 600 K.", "numerical_tests": "In tests on about ten chalcogenide cells, another k-point moved the value at 300 K by up to 4%, and the recommended 500 eV by about 1% at most. Leaving out the Born charges' forces lowered it by 2 to 6%. VASP's force constants, with our own sum, gave 7% more in one cell. Twice the atoms moved GeSe₂'s by −1 ± 3%.", "cautions": ["Some of these results are doubtful; see the notes after them."], "at_300_k_w_per_m_k": 0.153, "its_standard_error_over_the_cells": 0.006, "by_cell_at_300_k_w_per_m_k": {"1": 0.175, "2": 0.146, "3": 0.152, "4": 0.151, "5": 0.133, "6": 0.162}, "thermal_diffusivity_at_300_k_mm2_per_s": 0.111, "by_temperature_w_per_m_k": {"100 K": 0.136, "150 K": 0.146, "200 K": 0.15, "250 K": 0.152, "300 K": 0.153, "400 K": 0.154, "500 K": 0.155, "600 K": 0.155}, "notes_on_the_results": {"cautions": ["In cell 4, some interpolated modes away from Γ are imaginary, and are left out."]}}, "minimum_thermal_conductivity": {"method": "Cahill and Pohl's formula, for comparison, with the speeds of sound from Voigt's averages of VASP's r²SCAN+rVV10 elastic constants. For those a learned potential proposed how the ions follow a strain.", "known_error": "It reads high. For about 35 chalcogenides, the value at 300 K was a median 1.3 times the measured one, and 1.1 to 2.1 for eight in ten. Such cells' Young's moduli average about 14% under the measured ones, so the speeds are probably a little low.", "longitudinal_and_transverse_speeds_km_per_s": [2.3, 1.2], "at_300_k_w_per_m_k": 0.28, "at_high_temperature_w_per_m_k": 0.28}, "thermodynamics": {"method": "Our harmonic sums over the same r²SCAN+rVV10 modes of our DFT code, at constant volume.", "known_error": "They weren't checked against measurements. They leave out anharmonicity, expansion, the glass transition and the configurational entropy.", "heat_capacity_j_per_g_k": {"100 K": 0.224, "150 K": 0.269, "200 K": 0.29, "250 K": 0.301, "300 K": 0.308, "400 K": 0.315, "500 K": 0.318, "600 K": 0.32}, "vibrational_entropy_at_300_k_j_per_k_and_mole_of_atoms": 41.3, "zero_point_energy_mev_per_atom": 26.5}, "vibrations": {"method": "Our sums over the same harmonic r²SCAN+rVV10 modes and Allen–Feldman diffusivities of our DFT code, with the cells pooled. A participation ratio is 1 where all atoms share a mode's energy equally.", "known_error": "They weren't checked against measurements. In four cells of various glasses, VASP's wavenumbers agreed within about 5 cm⁻¹ (root mean square). So small a cell describes the lowest band poorly, and overstates a localised mode's participation ratio.", "columns": ["per cent of the modes", "their mean diffusivity in mm²/s", "per cent of the conductivity at 300 K", "their mean participation ratio at Γ", "per cent of the infrared intensity at Γ, by the Born charges of every cell"], "by_wavenumber_per_cm": {"0 to 20": [2.8, 0.442, 11.6, 0.42, 0.3], "20 to 40": [8.9, 0.282, 23.7, 0.48, 1.1], "40 to 60": [10.6, 0.2, 20.0, 0.46, 2.0], "60 to 80": [10.4, 0.153, 15.0, 0.44, 2.8], "80 to 100": [9.0, 0.117, 9.8, 0.41, 4.2], "100 to 120": [8.1, 0.08, 6.0, 0.36, 3.1], "120 to 140": [6.1, 0.046, 2.6, 0.27, 2.2], "140 to 160": [2.9, 0.014, 0.4, 0.11, 2.3], "160 to 180": [0.3, 0.013, 0.0, 0.04, 1.9], "180 to 200": [2.4, 0.017, 0.4, 0.08, 11.0], "200 to 220": [7.2, 0.034, 2.1, 0.17, 27.0], "220 to 240": [11.7, 0.035, 3.5, 0.24, 20.5], "240 to 260": [11.3, 0.034, 3.2, 0.25, 12.7], "260 to 280": [7.7, 0.028, 1.8, 0.18, 7.7], "280 to 300": [0.6, 0.007, 0.0, 0.06, 1.0]}}, "dielectric_response": {"method": "Perturbation theory in r²SCAN+rVV10 by our DFT code, on one shifted k-point, with the ions' part from the harmonic modes at Γ. One soft mode can dominate that part in a cell, so these are medians over every cell.", "known_error": "These weren't checked against measurements, and defect levels in a quenched cell's gap can inflate them. In 99 chalcogenide cells the electronic constant was a median 6% above that of a method in VASP, and the static one 9%. In cells 1, 2, 3, 4 and 6, the program warned that the k-points may be too few for this response.", "electronic_dielectric_constant": 9.11, "static_dielectric_constant": 14.2, "mean_born_charges_e": {"As": 1.27, "Se": -1.22}}, "run_times": ["r²SCAN+rVV10 relaxation, perturbation theory with a field and Allen–Feldman sums in our DFT code, 6 runs (98 to 102 atoms): 951 to 1,302 s each on 16 vCPUs (AMD EPYC)."]}